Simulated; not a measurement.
{"formula": "HfZrO4", "space_group": "P2_1", "property": "a dopant's or impurity's charge states, levels and formation energy", "of": {"defect": "interstitial H"}, "series": ["Guests between the atoms in HfZrO4 (P2_1)", "H between the atoms in different crystals"], "results": {"r²SCAN": {"method": {"name": "r²SCAN supercell at one k-point, searched from several starting structures in PBEsol, corrected for its size, and set against HSE06's band edges, with the energies of the states that are stable or nearly so from a larger supercell of 192 atoms", "program": "VASP 6.6.1 for the supercells and the alignment of the band edges, and our DFT code for the host's permittivities, gap in HSE06 and competing phases, with our own scripts for the search, the relaxations and the size correction", "known_error": "As it's run here, 10 levels of interstitial hydrogen were 0.07 eV from measured ones on average, or 25% of their mean depth, and mostly too deep. The tests of the method as it's run here weren't blind: the calculation, and our rules for which values count, were refined after results on those cases had been seen, though nothing was fitted to them. With earlier builds and no larger supercell, a blind test passed our mark on hydrogen in eight semiconductors, whose depths were 0.07 eV from measured ones on average (17% of the mean depth). In wide gaps hydrogen came out deep where a shallow state is also seen. Formation energies were checked only for 8 interstitial 3d metals in Si, and were 0.43 eV (16%) from measured ones on average, and mostly too low.", "formation_energies": "They are VASP's, all lowered by 0.02 eV, which is our DFT code's difference from it on single points at a charge of +1, each with its own elements. That is because VASP's PAW files here are lighter."}, "values": {"host_band_gap_in_HSE06_eV": 5.71, "stable_charges": [1, -1], "further_charges_may_be_stable": true, "transition_levels": [{"charges": "+1/-1", "above_valence_band_eV": 3.91, "below_conduction_band_eV": 1.8}], "formation_energy_with_fermi_level_at_valence_band_top_eV": {"+1": -1.9, "-1": 5.92}, "formation_energy_with_fermi_level_in_mid_gap_eV": 0.96, "growth_for_these_energies": {"favours_the_defect": "most", "chemical_potentials_from_elements_at_0_K_eV": {"H": -0.71}, "in_equilibrium_with": ["H₂ gas at 1000 K and 1 bar"]}}, "bader_charges": {"method": "Bader's partition of r²SCAN's density in our DFT code, on VASP's structures and spins, in units of e. They are usually much smaller than formal charges.", "by_the_cell's_charge": {"+1": {"guest": 0.57, "nearest_neighbours": [{"element": "O", "count": 1, "mean_charge": -1.3, "in_the_perfect_crystal": -1.36}]}, "−1": {"guest": -0.54, "nearest_neighbours": [{"element": "Hf", "count": 1, "mean_charge": 2.68, "in_the_perfect_crystal": 2.74}, {"element": "Zr", "count": 1, "mean_charge": 2.62, "in_the_perfect_crystal": 2.69}, {"element": "O", "count": 5, "mean_charge": -1.35, "in_the_perfect_crystal": -1.35}]}, "−3": {"guest": -0.57, "nearest_neighbours": [{"element": "Hf", "count": 2, "mean_charge": 2.56, "in_the_perfect_crystal": 2.74}, {"element": "Zr", "count": 1, "mean_charge": 2.05, "in_the_perfect_crystal": 2.69}, {"element": "O", "count": 3, "mean_charge": -1.35, "in_the_perfect_crystal": -1.36}]}}}, "second_code": {"method": "Our DFT code repeated the stable states in r²SCAN as single points on VASP's structures and spins, with its own PAW files and its own energies of the elements. It then searched each for a lower electronic state, with the spin free and the atoms held. The structures, the band edges, any change in a larger supercell and any hydrogen-like estimate are taken from the first calculation, so those aren't checked.", "levels_above_valence_band": {"(+1/−1)": {"VASP_eV": 3.91, "dft_eV": 3.93, "difference_as_percent_of_the_gap": 0.4}}, "formation_energy_from_the_elements_in_mid_gap": {"VASP_eV": 0.26, "dft_eV": 0.25, "difference_as_percent": -6.8}, "search_by_charge": {"+1": "It found no state more than 0.05 eV lower.", "−1": "It found no state more than 0.05 eV lower.", "−3": "It found no state more than 0.05 eV lower."}}}, "HSE06": {"method": {"name": "HSE06 supercell at one k-point, with the atoms relaxed from where r²SCAN left them after a search in PBEsol, and corrected for its size, with r²SCAN's changes of energy in a larger supercell of 192 atoms", "program": "Our DFT code, after the semilocal runs in VASP 6.6.1, with our own scripts for the search, the relaxations and the size correction", "known_error": "As it's run here, 10 levels of interstitial hydrogen were 0.06 eV from measured ones on average, or 23% of their mean depth. The tests of the method as it's run here weren't blind: the calculation, and our rules for which values count, were refined after results on those cases had been seen, though nothing was fitted to them. With an earlier build of VASP, no larger supercell and the atoms held, a blind test passed our mark on hydrogen in eight semiconductors, whose depths were 0.09 eV from measured ones on average (20% of the mean depth). In wide gaps hydrogen came out deep where a shallow state is also seen."}, "values": {"host_band_gap_eV": 5.74, "stable_charges": [1, -1], "further_charges_may_be_stable": true, "transition_levels": [{"charges": "+1/-1", "above_valence_band_eV": 4.02, "below_conduction_band_eV": 1.71}]}}, "DD-RSH-CAM": {"method": {"name": "DD-RSH-CAM supercell at one k-point, with the atoms relaxed from where r²SCAN left them after a search in PBEsol, and corrected for its size, with r²SCAN's changes of energy in a larger supercell of 192 atoms", "program": "Our DFT code, after the semilocal runs in VASP 6.6.1, with our own scripts for the search, the relaxations and the size correction", "known_error": "As it's run here, 10 levels of interstitial hydrogen were 0.18 eV from measured ones on average, or 67% of their mean depth, and mostly too deep. We count that as a miss. The tests of the method as it's run here weren't blind: the calculation, and our rules for which values count, were refined after results on those cases had been seen, though nothing was fitted to them. With an earlier build of VASP, no larger supercell and the atoms held, a blind test passed our mark on hydrogen in eight semiconductors, whose depths were 0.13 eV from measured ones on average (29% of the mean depth). In wide gaps hydrogen came out deep where a shallow state is also seen."}, "values": {"host_band_gap_eV": 6.72, "stable_charges": [1, -1], "further_charges_may_be_stable": true, "transition_levels": [{"charges": "+1/-1", "above_valence_band_eV": 4.72, "below_conduction_band_eV": 2.0}]}}}, "agreement": "The functionals r²SCAN, HSE06 and DD-RSH-CAM agree that this defect can turn positive (a donor level) or negative (an acceptor level), and that it is stable at a charge of +1 and −1. A level counts here however deep it is, and needn't dope the crystal. Further charges may be stable in each. The one level that can be compared is (+1/−1): r²SCAN, HSE06 and DD-RSH-CAM put it 68%, 70% and 70% of the way up their gaps, and differ by 2% of the gap. These results aren't independent: the hybrids start from r²SCAN's structures and spins, or from each other's, and try no other charge, and r²SCAN takes HSE06's band edges.", "formation_energy_from_the_elements_in_mid_gap": {"about": "The guest comes from its element at 0 K, and any atom that it replaces returns to its own, so no compound limits their chemical potentials. The Fermi level is in the middle of HSE06's gap, and each method has its own lowest charge there. The elements have r²SCAN's structures and magnetic orders in each method, but for weak moments and moves worth under 0.05 eV, and any change that r²SCAN found in a larger supercell is added in each. Unless it's noted otherwise, the r²SCAN and rev-vdW-DF2 values are VASP's, shifted by our DFT code's difference from it on single points in r²SCAN. The HSE06 value comes from the same code and supercells as its levels, with no dispersion forces. The rev-vdW-DF2 value comes from single points in VASP on r²SCAN's structures and spins, at each charge within 0.5 eV of the lowest in r²SCAN. HSE06's and rev-vdW-DF2's formation energies haven't been checked against measurements.", "r²SCAN": {"program": "VASP, shifted towards our DFT code", "charge": 1, "energy_eV": 0.25}, "HSE06": {"program": "our DFT code", "charge": 1, "energy_eV": 0.15, "by_charge_with_fermi_level_at_valence_band_top_eV": {"+1": -2.72, "−1": 5.33}}, "rev-vdW-DF2": {"program": "VASP, shifted towards our DFT code", "charge": 1, "energy_eV": 0.34}, "agreement": {"on_the_sign": "they agree", "spread_eV": 0.19, "spread_as_percent_of_the_mean_size": 77}}, "explaining_quantities": {"about": "These are for the first supercell, and the charges that came out stable, except those whose energy is only an estimate. Each functional relaxes from the last one's structure, and stops once it's predicted to gain under 8 meV more (16 in r²SCAN, after its first step), so distances may be a few hundredths of an Å off its own minimum, or still the last one's. One k-point can split bonds that should be equal, by as much as 6% for a soft centre in a narrow gap, and so a splitting of that size doesn't show a real distortion. A guest's move off its site may be false too. Orbitals are Kohn–Sham ones at the supercell's one k-point, which misses the band edges, and count from that functional's own valence-band top with no correction for the cell's charge, so they aren't transition levels. The nearest atoms needn't all be bonded.", "host_band_edges_on_r²SCAN's_structure_with_the_mean_potentials_aligned": {"r²SCAN": {"valence_band_top_eV": 0.0, "conduction_band_bottom_eV": 4.57}, "HSE06": {"valence_band_top_eV": -0.73, "conduction_band_bottom_eV": 4.98}}, "host_static_permittivity_in_r²SCAN_principal_values": [20.5, 24.6, 25.8], "r²SCAN": {"moments_and_shares": "within VASP's atomic spheres", "by_charge": {"+1": {"no_atom_moved_in_this_functional": true, "nearest_atoms_Å": {"O": [0.99, 1.93, 2.28], "Hf": [2.41]}, "largest_move_of_a_host_atom_Å": 0.17, "the_cell's_moment_μB": 0, "highest_filled_orbital": {"eV": -0.12, "percent_on_the_guest": 0}, "lowest_empty_orbital": {"eV": 4.56, "percent_on_the_guest": 0}}, "-1": {"no_atom_moved_in_this_functional": true, "nearest_atoms_Å": {"Zr": [1.98], "Hf": [2.06], "O": [2.11, 2.2, 2.3, 2.33, 2.33]}, "largest_move_of_a_host_atom_Å": 0.67, "the_cell's_moment_μB": 0, "highest_filled_orbital": {"eV": 0.64, "percent_on_the_guest": 21}, "lowest_empty_orbital": {"eV": 4.55, "percent_on_the_guest": 0}}, "-3": {"is_settled": false, "nearest_atoms_Å": {"Zr": [1.91], "Hf": [1.97, 2.09], "O": [2.15, 2.18, 2.3, 2.39]}, "largest_move_of_a_host_atom_Å": 0.7, "the_cell's_moment_μB": 0, "highest_filled_orbital": {"eV": 3.37, "percent_on_the_guest": 0}, "lowest_empty_orbital": {"eV": 4.56, "percent_on_the_guest": 0}}}}, "HSE06": {"moments_and_shares": "Hirshfeld's and Voronoi's, in our DFT code", "by_charge": {"+1": {"nearest_atoms_Å": {"O": [0.97, 1.95, 2.27], "Hf": [2.4]}, "largest_move_of_a_host_atom_Å": 0.17, "the_cell's_moment_μB": 0, "highest_filled_orbital": {"eV": -0.12, "percent_on_the_guest": 0}, "lowest_empty_orbital": {"eV": 5.76, "percent_on_the_guest": 0}}, "-1": {"nearest_atoms_Å": {"Zr": [1.94], "Hf": [2.05], "O": [2.14, 2.18, 2.28, 2.32, 2.32]}, "largest_move_of_a_host_atom_Å": 0.66, "the_cell's_moment_μB": 0, "highest_filled_orbital": {"eV": 0.75, "percent_on_the_guest": 35}, "lowest_empty_orbital": {"eV": 5.74, "percent_on_the_guest": 2}}, "-3": {"is_settled": false, "nearest_atoms_Å": {"Zr": [1.93], "Hf": [2.0, 2.08], "O": [2.15, 2.16, 2.31, 2.42]}, "largest_move_of_a_host_atom_Å": 0.7, "the_cell's_moment_μB": 0, "highest_filled_orbital": {"eV": 3.91, "percent_on_the_guest": 6}, "lowest_empty_orbital": {"eV": 5.74, "percent_on_the_guest": 1}}}}, "DD-RSH-CAM": {"moments_and_shares": "Hirshfeld's and Voronoi's, in our DFT code", "by_charge": {"+1": {"nearest_atoms_Å": {"O": [0.96, 1.96, 2.25], "Hf": [2.38]}, "largest_move_of_a_host_atom_Å": 0.16, "the_cell's_moment_μB": 0, "highest_filled_orbital": {"eV": -0.11, "percent_on_the_guest": 0}, "lowest_empty_orbital": {"eV": 6.75, "percent_on_the_guest": 0}}, "-1": {"nearest_atoms_Å": {"Zr": [1.98], "Hf": [2.06], "O": [2.14, 2.18, 2.27, 2.31, 2.33]}, "largest_move_of_a_host_atom_Å": 0.62, "the_cell's_moment_μB": 0, "highest_filled_orbital": {"eV": 1.06, "percent_on_the_guest": 39}, "lowest_empty_orbital": {"eV": 6.75, "percent_on_the_guest": 1}}, "-3": {"is_settled": false, "nearest_atoms_Å": {"Zr": [1.94], "Hf": [2.0, 2.1], "O": [2.15, 2.18, 2.28, 2.38]}, "largest_move_of_a_host_atom_Å": 0.7, "the_cell's_moment_μB": 0, "highest_filled_orbital": {"eV": 4.33, "percent_on_the_guest": 6}, "lowest_empty_orbital": {"eV": 6.75, "percent_on_the_guest": 1}}}}}, "structure": {"host": {"relaxed_in": "r²SCAN", "relaxed_by": "our DFT code", "cell": {"a": 5.051, "b": 5.078, "c": 5.266, "beta": 90.03}, "sites": [["Hf", "2a", 0.2324, 0, 0.032], ["Zr", "2a", 0.234, 0.501, 0.4687], ["O", "2a", 0.0368, 0.2497, 0.7328], ["O", "2a", 0.0386, 0.7501, 0.7708], ["O", "2a", 0.428, 0.1385, 0.3663], ["O", "2a", 0.4337, 0.6431, 0.1328]], "starting_structure": "an ordered model of a disordered alloy, made by putting other elements into a structure from the Materials Project or the Crystallography Open Database and relaxing it with the learned potential PET-OMat"}, "defect_in_r²SCAN": {"supercell_vectors_Å": [[-0.005, 0.0, 10.532], [10.099, 0.0, 5.265], [-0.002, 10.155, 5.266]], "the_16_nearest_atoms_from_the_guest_by_charge_Å": {"+1": [["O", -0.6, 0.33, -0.72], ["O", 1.32, 0.95, 1.04], ["O", -1.35, 0.36, 1.8], ["Hf", 0.45, 2.35, -0.28], ["O", 1.36, -1.57, 1.28], ["Hf", -2.46, -0.34, 0.1], ["O", 1.7, 0.98, -1.54], ["O", -1.3, -2.11, 0.57], ["O", 1.75, -1.56, -1.32], ["Zr", 0.43, -0.33, -2.67], ["Zr", 0.37, -0.31, 2.72], ["Hf", 2.75, -0.31, 0.05], ["Hf", 0.38, -2.86, -0.29], ["O", -0.58, -2.16, -2.06], ["O", -1.27, 2.96, 0.58], ["O", -0.57, 2.9, -2.03]], "-1": [["Zr", 0.24, -1.96, -0.14], ["Hf", 0.2, 0.42, 2.01], ["O", -1.11, 1.66, 0.68], ["O", 1.77, -0.83, 1.0], ["O", -0.79, -1.38, 1.66], ["O", 1.27, -0.77, -1.79], ["O", -1.56, -1.4, -1.03], ["Zr", -2.4, 0.47, -0.46], ["O", 1.54, 1.76, 1.07], ["Zr", 2.54, 0.5, -0.48], ["O", 1.18, 1.79, -1.54], ["O", -1.41, 1.22, -2.18], ["Zr", 0.21, 3.12, -0.13], ["Hf", 0.25, 0.5, -3.12], ["O", -1.41, 1.14, 3.07], ["O", -3.44, -0.79, 0.93]], "-3, not settled": [["Zr", -0.24, 0.43, 1.85], ["Hf", -0.58, -1.86, -0.28], ["Hf", 1.98, 0.55, -0.4], ["O", 1.24, -1.37, -1.09], ["O", 0.8, 1.96, 0.52], ["O", -2.07, -0.63, 0.78], ["O", 0.08, -1.72, 1.66], ["O", -1.55, -0.56, -1.84], ["O", -1.8, 1.94, 0.94], ["O", 1.13, 1.34, -2.22], ["O", -1.48, 2.0, -1.61], ["Hf", -2.86, 0.72, -0.58], ["Zr", -0.54, 0.72, -3.22], ["Hf", -0.54, 3.31, -0.23], ["O", 3.27, -0.64, 0.71], ["Zr", 2.09, -1.79, 2.23]]}}}, "notes": {"on all the methods": ["Charges from +1 to −3 were calculated, in a supercell of 96 atoms whose images lie 10.5 Å apart. There, at one mean-value k-point, away from Γ, VASP relaxed 101 defect structures with PBEsol, and then, with r²SCAN, the best at each charge that the defect held. A relaxation stops, often at its first step in the second functional, once it is predicted to gain under 4 meV more in the first or 8 meV in the second (16 after its first step), and that gain is counted. One that runs out of steps may have up to 50 meV left. The size correction (after Kumagai and Oba) uses a static permittivity of 20 to 26 by axis. Of the structures in PBEsol, 48 began from random places, at charges of +1, −1, −2 and −3, and 20 of these came to no usable end. Where PBEsol left other forms near the best there, the lowest few were relaxed in r²SCAN too. Last, eight in PBEsol began from the best structure of a nearby charge. That stage found no clearly lower state that is counted. Since the first supercell's size can decide between close structures, three more of them, at charges of −1 and −3, were relaxed in r²SCAN in a larger one too. No clearly lower state came of that.", "Only its likeliest places and some random ones were calculated, so a lower one may have been missed.", "Only the nearest neighbours are listed, so longer bonds may be left out.", "Every value leaves out spin–orbit coupling, which in r²SCAN narrows the host's gap by 0.03 eV (1%).", "The host was relaxed with its symmetry kept. On a coarser k-mesh that both codes took, VASP's gap with the supercell's PAW files differs from our DFT code's in HSE06 by −0.027 eV (−0.5%), and in DD-RSH-CAM by −0.045 eV (−0.7%). The conduction-band bottom is set by our DFT code's gap, so depths below it from VASP's cells would change by as much against VASP's own.", "DD-RSH-CAM's share of exact exchange comes from the electronic permittivity in r²SCAN, and wasn't made self-consistent. Fitted to the screening in the random-phase approximation on r²SCAN's bands, its inverse range is 1.51 Å⁻¹.", "The search can still miss a lower structure. In 91 settled defects of a random sample, twelve further random starting structures at each charge that they held lowered the least energy at some Fermi level by over 0.1 eV in 11, in r²SCAN's first supercell. The median of those falls was 0.4 eV (17% of the gap), and the largest 1.9 eV. Counting unstable charges too, 27 of 424 states fell by over 0.1 eV. This record's values include no such further random structures.", "To scale any error here, 0.1 eV is 1.8% of this crystal's gap in HSE06. The tests and other runs of ours that the methods' notes cite mostly used earlier builds of the programs."], "on r²SCAN": ["Aligned by the mean electrostatic potential, HSE06's valence-band top lies 0.73 eV below r²SCAN's, and its conduction-band bottom 0.41 eV above r²SCAN's, whose gap is 4.57 eV with the supercell's settings. Unless it is said below, a deep level stays put while those edges move, so its depth changes by that edge's shift.", "With r²SCAN, VASP also relaxed the states that are stable or nearly so in a larger supercell, of 192 atoms whose images lie 14.3 Å apart, and corrected them likewise. That changed their energies by 0.00 eV at +1, +0.01 eV at 0, +0.03 eV at −1, +0.06 eV at −2 and +0.10 eV at −3. The results include those changes, while the structures and the relaxation that follows a capture are the first cell's. Any other charge takes the change of the nearest one that was repeated. Counting from the valence-band top, the first cell alone gave (+1/−1) at 3.89 eV; (−1/−3) at 5.17 eV. Not all of that is settled.", "The level (+1/−1) takes more than one electron at once (negative U), and there the charge 0 lies 1.22 eV higher with its electron self-trapped (and its self-interaction taken out).", "At a charge of +1, it has 1 O at 0.99 Å. At a charge of −1, it has 1 Zr at 1.98 Å, 1 Hf at 2.06 Å and 5 O at 2.11 to 2.33 Å. At a charge of −3, it has 1 Zr at 1.91 Å, 2 Hf at 1.97 to 2.09 Å and 3 O at 2.15 to 2.30 Å.", "The following capture's numbers are only for information, and aren't settled, since the energy of one of its two charges isn't. At a charge of −3 the defect can capture a hole from the valence-band top, which frees 5.12 eV. The atoms then move, by 3.6 amu^½ Å in mass-weighted distance, and give 1.03 eV to phonons, so the emission peaks at 4.10 eV. Of that relaxation, 0.27 eV is the correction for the cell's size, mostly for the ions' polarisation beyond it. The motion and its forces are only those within the cell. By the forces that set off that motion, the phonons' mean energy is 53 meV, and so the Huang–Rhys factor is 19. That makes the band 0.55 eV wide at half its height in the cold, and 0.63 eV at 300 K. The two states' parabolas cross 4.1 eV up, which is the classical barrier to capture without light. Any error in HSE06's gap passes into these energies. This capture is at the level (−2/−3), 5.12 eV above the valence-band top and 0.58 eV below the conduction-band bottom. That isn't among the levels above, since the state at a charge of −2 misses being stable by 0.08 eV where it comes nearest. In that state, with one unpaired electron and 52% of the atoms' spin on one Zr, it has 1 Zr at 1.94 Å, 2 Hf at 1.96 to 2.23 Å and 4 O at 2.18 to 2.34 Å, and one O atom has moved 0.7 Å away from it.", "A charge more negative than −1 would be unusual for this defect, and isn't counted. Its last electrons may be trapped on the host's atoms beside it. Whether a charge more negative than −1 is stable isn't known, since that turns on an energy that this method can't give.", "These numbers aren't settled, and are only for information. With the Fermi level at the valence-band top, the formation energy came out at 11.21 eV at a charge of −2 and 16.34 eV at −3. Counted from the valence-band top, the runs put the level (−1/−3) at 5.21 eV.", "With the Fermi level at the valence-band top, the formation energy is 3.23 eV at a charge of 0. By these runs that charge is never stable.", "H₂ is taken as no richer than at 1000 K and 1 bar, and all else is at 0 K. With the Fermi level less than 1.90 eV above the valence-band top its energy is below zero, so it would form until it had pushed the Fermi level back.", "HSE06 often makes so wide a gap too narrow, by a few tenths of an eV or, in the widest, by over 2 eV, so levels may lie further from one edge or both than is given, and one just inside the true gap may be missed. The edges' error also passes into the formation energies of charged states, and of those with a shallow or localised carrier.", "The chemical potentials rest on energies at 0 K in r²SCAN, by our DFT code, of the elements, the host and any competing phases, each relaxed within its symmetry and searched for lower magnetic states in small cells. Those phases were picked from lists of known and predicted crystals by earlier calculations and learned potentials' estimates, so one may have been missed. Unmeasured cells that seem to be only the host with a little of the guest weren't counted.", "Between the charges −1 and −3 this H's Bader charge changes by only 0.03 e, so the carriers that make that difference probably lie mostly on the host's atoms."], "on HSE06": ["Our DFT code then relaxed the perfect cell and six of the defect's structures in HSE06, on the same lattice. The perfect cell's atoms moved by up to 0.02 Å, which gained 0.13 eV, and the defect's structures were given the same moves beforehand. The valence-band top and the gap of 5.74 eV are HSE06's by our DFT code for the crystal's own cell, whose atoms were relaxed likewise, but on a k-mesh and with its symmetry kept. That widened the gap by 0.03 eV.", "The study in r²SCAN has these doubts. A charge more negative than −1 would be unusual for this defect, and isn't counted. Its last electrons may be trapped on the host's atoms beside it. Whether a charge more negative than −1 is stable isn't known, since that turns on an energy that this method can't give. The hybrid started only from its structures, so a level beside a charge of −3 isn't settled here either.", "At each structure's end our DFT code searched for a lower electronic state, with the net spin free. The atoms were held in that search, so it can miss a state that is lower only once they have moved. For the states that count it found none more than 0.03 eV lower.", "With r²SCAN, VASP also relaxed the states that are stable or nearly so in a larger supercell, of 192 atoms whose images lie 14.3 Å apart, and corrected them likewise. That changed their energies by 0.00 eV at +1, +0.01 eV at 0, +0.03 eV at −1, +0.06 eV at −2 and +0.10 eV at −3. HSE06 wasn't run in that cell, and its energies at those charges are given the same changes. Any other charge takes the change of the nearest one that was repeated.", "As the Fermi level rises through the gap, the defect's charge seems to go from +1 to −1, then −3. (+1/−1) lies 4.02 eV above the valence-band top and 1.71 eV below the conduction-band bottom. It takes more than one electron at once (negative U), and there the charge 0 lies 1.26 eV higher. (−1/−3) isn't settled, and came out 5.33 eV above the valence-band top and 0.41 eV below the conduction-band bottom. It takes more than one electron at once (negative U), and there the charge −2 lies 0.11 eV higher.", "Counting from the valence-band top, the study from r²SCAN's energies, in HSE06's gap of 5.71 eV on r²SCAN's structure, has (+1/−1) at 3.91 eV; (−1/−3) at 5.21 eV. Not all of that study's levels are settled.", "At a charge of +1, it has 1 O at 0.97 Å. At a charge of −1, it has 1 Zr at 1.94 Å, 1 Hf at 2.05 Å and 5 O at 2.14 to 2.32 Å. At a charge of −3, it has 1 Zr at 1.93 Å, 2 Hf at 2.00 to 2.08 Å and 3 O at 2.15 to 2.31 Å, and 2 O atoms have moved 0.7 Å away from it.", "The defect's own relaxation in HSE06 gained 0.02 eV at +1, 0.02 eV at 0, 0.01 eV at −1, 0.02 eV at −2 and 0.02 eV at −3.", "From H₂ gas at 1000 K and 1 bar, whatever else that would form, H⁺ costs −2.01 eV with the Fermi level at the valence-band top.", "The following capture's numbers are only for information, and aren't settled, since one of its two states isn't counted as stable. At a charge of −3 the defect can capture a hole from the valence-band top, which frees 5.22 eV. The atoms then move, by 3.9 amu^½ Å in mass-weighted distance, and give 1.07 eV to phonons, so the emission peaks at 4.16 eV. Of that relaxation, 0.26 eV is the correction for the cell's size, mostly for the ions' polarisation beyond it. The motion and its forces are only those within the cell. By the forces that set off that motion, the phonons' mean energy is 52 meV, and so the Huang–Rhys factor is 20. That makes the band 0.56 eV wide at half its height in the cold, and 0.64 eV at 300 K. The two states' parabolas cross 4.1 eV up, which is the classical barrier to capture without light. Any error in HSE06's gap passes into these energies. This capture is at the level (−2/−3), 5.22 eV above the valence-band top and 0.51 eV below the conduction-band bottom. That isn't among the levels above, since the state at a charge of −2 misses being stable by 0.11 eV where it comes nearest. In that state, with one unpaired electron and 48% of the atoms' spin on one Zr, it has 1 Zr at 1.95 Å, 2 Hf at 2.00 to 2.20 Å and 4 O at 2.15 to 2.35 Å, and one O atom has moved 0.7 Å away from it.", "HSE06 often makes so wide a gap too narrow, by a few tenths of an eV or, in the widest, by over 2 eV, so levels may lie further from one edge or both than is given, and one just inside the true gap may be missed."], "on DD-RSH-CAM": ["Our DFT code then relaxed the perfect cell and six of the defect's structures in DD-RSH-CAM, on the same lattice. The perfect cell's atoms moved by up to 0.06 Å, which gained 0.25 eV, and the defect's structures were given the same moves beforehand. The valence-band top and the gap of 6.72 eV are DD-RSH-CAM's by our DFT code for the crystal's own cell, whose atoms were relaxed likewise, but on a k-mesh and with its symmetry kept. That widened the gap by 0.06 eV. DD-RSH-CAM's share of exact exchange falls from 100% at short range to 20% at long range, which is the inverse of the crystal's electronic permittivity, and is half way between at 0.3 Å. Where a band edge is made of d levels whose shell isn't full, DD-RSH-CAM's gap can be far too wide: by 1 to 3 eV in the monoxides from MnO to NiO (Liu et al., 2020, J. Phys.: Condens. Matter 32, 015502). In our tests it is 0.7 eV too wide in TiO₂, whose shell is empty, and in LiCoO₂, whose cobalt has no moment, it is 6.5 eV where HSE06 gives 4.2.", "The study in r²SCAN has these doubts. A charge more negative than −1 would be unusual for this defect, and isn't counted. Its last electrons may be trapped on the host's atoms beside it. Whether a charge more negative than −1 is stable isn't known, since that turns on an energy that this method can't give. The hybrid started only from its structures, so a level beside a charge of −3 isn't settled here either.", "At each structure's end our DFT code searched for a lower electronic state, with the net spin free. The atoms were held in that search, so it can miss a state that is lower only once they have moved. For the states that count it found none more than 0.03 eV lower.", "With r²SCAN, VASP also relaxed the states that are stable or nearly so in a larger supercell, of 192 atoms whose images lie 14.3 Å apart, and corrected them likewise. That changed their energies by 0.00 eV at +1, +0.01 eV at 0, +0.03 eV at −1, +0.06 eV at −2 and +0.10 eV at −3. DD-RSH-CAM wasn't run in that cell, and its energies at those charges are given the same changes. Any other charge takes the change of the nearest one that was repeated.", "As the Fermi level rises through the gap, the defect's charge seems to go from +1 to −1, then −3. (+1/−1) lies 4.72 eV above the valence-band top and 2.00 eV below the conduction-band bottom. It takes more than one electron at once (negative U), and there the charge 0 lies 1.26 eV higher. (−1/−3) isn't settled, and came out 6.00 eV above the valence-band top and 0.72 eV below the conduction-band bottom. It takes more than one electron at once, but there the charge −2 lies 0.10 eV higher, so near that a negative U isn't shown.", "Counting from the valence-band top, the study from r²SCAN's energies, in HSE06's gap of 5.7 eV, has (+1/−1) at 3.91 eV; (−1/−3) at 5.21 eV. That puts (+1/−1) 1.80 eV and (−1/−3) 0.50 eV below HSE06's conduction-band bottom. Not all of that study's levels are settled.", "At a charge of +1, it has 1 O at 0.96 Å. At a charge of −1, it has 1 Zr at 1.98 Å, 1 Hf at 2.06 Å and 5 O at 2.14 to 2.33 Å. At a charge of −3, it has 1 Zr at 1.94 Å, 2 Hf at 2.00 to 2.10 Å and 3 O at 2.15 to 2.28 Å, and 2 O atoms have moved 0.7 Å away from it.", "The defect's own relaxation in DD-RSH-CAM gained 0.09 eV at +1, 0.10 eV at 0, 0.03 eV at −1, 0.05 eV at −2 and 0.06 eV at −3.", "From H₂ gas at 1000 K and 1 bar, whatever else that would form, H⁺ costs −2.75 eV with the Fermi level at the valence-band top.", "The following capture's numbers are only for information, and aren't settled, since one of its two states isn't counted as stable. At a charge of −3 the defect can capture a hole from the valence-band top, which frees 5.90 eV. The atoms then move, by 3.9 amu^½ Å in mass-weighted distance, and give 1.06 eV to phonons, so the emission peaks at 4.84 eV. Of that relaxation, 0.27 eV is the correction for the cell's size, mostly for the ions' polarisation beyond it. The motion and its forces are only those within the cell. By the forces that set off that motion, the phonons' mean energy is 54 meV, and so the Huang–Rhys factor is 20. That makes the band 0.57 eV wide at half its height in the cold, and 0.64 eV at 300 K. The two states' parabolas cross 5.5 eV up, which is the classical barrier to capture without light. Any error in DD-RSH-CAM's gap passes into these energies. This capture is at the level (−2/−3), 5.90 eV above the valence-band top and 0.82 eV below the conduction-band bottom. That isn't among the levels above, since the state at a charge of −2 misses being stable by 0.10 eV where it comes nearest. In that state, with one unpaired electron and 50% of the atoms' spin on one Zr, it has 1 Zr at 1.96 Å, 2 Hf at 2.03 to 2.19 Å and 4 O at 2.16 to 2.36 Å, and one O atom has moved 0.7 Å away from it."]}, "run_times": ["HSE06 single point, with a search for lower states, in our DFT code, 2 runs (96 to 97 atoms): 656 to 1,530 s each on 8 vCPUs (AMD EPYC, Intel Xeon).", "HSE06 relaxation, with a search for lower states, in our DFT code, 7 runs (96 to 97 atoms): 912 to 4,211 s each on 8 vCPUs (AMD EPYC, Intel Xeon).", "HSE06 band edges of the host in our DFT code (12 atoms): 17 s on 16 vCPUs (AMD EPYC).", "HSE06 relaxation of the host's own cell in our DFT code (12 atoms): 60 s on 8 vCPUs (Intel Xeon).", "HSE06 band edges of the host in our DFT code (12 atoms): 54 s on 8 vCPUs (Intel Xeon).", "DD-RSH-CAM single point, with a search for lower states, in our DFT code, 2 runs (96 to 97 atoms): 1,021 to 2,117 s each on 8 vCPUs (AMD EPYC, Intel Xeon).", "DD-RSH-CAM relaxation, with a search for lower states, in our DFT code, 7 runs (96 to 97 atoms): 1,236 to 4,339 s each on 8 vCPUs (AMD EPYC, Intel Xeon).", "DD-RSH-CAM band edges of the host in our DFT code (12 atoms): 31 s on 16 vCPUs (AMD EPYC).", "DD-RSH-CAM relaxation of the host's own cell in our DFT code (12 atoms): 119 s on 8 vCPUs (AMD EPYC).", "DD-RSH-CAM band edges of the host in our DFT code (12 atoms): 67 s on 8 vCPUs (AMD EPYC).", "HSE06 single point of a reference in our DFT code (2 atoms): 5 s on 8 vCPUs (AMD EPYC).", "DD-RSH-CAM single point of a reference in our DFT code (2 atoms): 12 s on 8 vCPUs (Intel Xeon).", "r²SCAN single point, with a search for lower states, in our DFT code, 4 runs (96 to 97 atoms): 109 to 453 s each on 8 vCPUs (Intel Xeon).", "r²SCAN single point of a reference in our DFT code (2 atoms): 4 s on 8 vCPUs (AMD EPYC).", "G₀W₀ of the host in our DFT code (12 atoms): 27 s on 16 vCPUs (AMD EPYC).", "G₀W₀ of a doped supercell in our DFT code, 2 runs (97 atoms): 98 to 123 s each on 16 vCPUs (AMD EPYC)."]}